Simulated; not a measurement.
{"formula": "SrCaAsI", "space_group": "R3m", "property": "electric field gradients and quadrupole couplings", "method": {"name": "r²SCAN+rVV10", "program": "dft", "known_error": "In our tests on 74 crystals, 83 quadrupole couplings of various elements lay typically 10% from the measured ones, and within 25% four times in five, though small ones can be far off."}, "notes": ["The gradients are for atoms at rest. Vzz is the tensor's principal value of largest size. A coupling is the size of eQVzz/h, for the isotope's tabulated quadrupole moment Q (Stone, IAEA, INDC(NDS)-0833, 2021).", "Spin–orbit coupling is left out, which can move the gradients at and beside I. In our tests it moved some heavy elements' by next to nothing, and Bi's in Bi₂Se₃ by over half.", "The remaining notes are on the crystal's structure and ground state.", "The gap in r²SCAN+rVV10 is typically 20 to 30% too narrow, by our tests."], "values": {"sites": {"Sr": {"Vzz_1e21_V_per_m2": 2.43, "asymmetry": 0.0, "isotope": "87Sr", "quadrupole_coupling_size_MHz": 17.9, "highest_NQR_line_MHz": 2.99}, "Ca": {"Vzz_1e21_V_per_m2": 2.03, "asymmetry": 0.0, "isotope": "43Ca", "quadrupole_coupling_size_MHz": 2.0, "highest_NQR_line_MHz": 0.429}, "As": {"Vzz_1e21_V_per_m2": 3.27, "asymmetry": 0.0, "isotope": "75As", "quadrupole_coupling_size_MHz": 24.6, "highest_NQR_line_MHz": 12.3}, "I": {"Vzz_1e21_V_per_m2": 1.1, "asymmetry": 0.0, "Vzz_axis": "along c", "isotope": "127I", "quadrupole_coupling_size_MHz": 18.2, "highest_NQR_line_MHz": 5.47}}}, "structure": {"cell": {"a": 4.475, "c": 22.756}, "sites": [["Sr", "3a", 0, 0, 0], ["Ca", "3a", 0, 0, 0.4649], ["As", "3a", 0, 0, 0.7379], ["I", "3a", 0, 0, 0.2302]], "relaxed_in": "r²SCAN+rVV10", "starting_structure": "a calculated one from the Open Quantum Materials Database"}, "ground_state": {"method": "r²SCAN+rVV10", "program": "dft", "energy_above_hull_meV_per_atom": 6, "magnetic_order": "none"}, "notes_on_the_results": {"notes": ["By Löwdin's projections, I's p orbital along the axis of Vzz holds 1.77 electrons, and the two across it 1.80 each on average. These counts move charge from anions to cations, so they compare only between sites with like neighbours, and to about 0.03 electron. In our tests an imbalance of under 0.2 electron followed the gradient poorly."]}, "run_times": {"this_property": ["r²SCAN+rVV10 single point with electric field gradients (4 atoms, 338 k-points): 16 s on 4 vCPUs (Intel Xeon).", "r²SCAN+rVV10 single point (4 atoms, 338 k-points): 18 s on 4 vCPUs (Intel Xeon).", "Together these used 2.3 vCPU-minutes."]}}